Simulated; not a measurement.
{"film": "amorphous In–Ga oxide (In:Ga = 1:5)", "defect": "one added H", "method": "Plane-wave PAW DFT in VASP 6.6.1, with the potentials In_d, Ga_d_GW, Zn, O and H, at 450 eV, in a periodic amorphous cell of about 72 metal atoms, made self-consistent at the one k-point (¼, ¼, ¼). Each run begins with a rough one in PBEsol, which in a charged cell gives a BRMIX warning, as it starts from neutral atoms. Every run is a single point at a structure that r²SCAN relaxed in our DFT code, in a cell that a learned potential had quenched. A defect's structure is a minimum from a search about one site. It needn't be the lowest there, nor its charge the stable one. The cell has one defect for about 100 O, and a uniform background cancels any charge. Its O are matched to the perfect film's by the least movement, which also names any vacant site, and a distance from the defect is from the nearest of that site and its H. r²SCAN and LAK are meta-GGAs, and HSE06 is a screened hybrid. A quadrupole coupling, as NMR sees it, is C_Q = eQV_zz/h, where V_zz is the largest principal value in size of the electric field gradient at the nucleus, with the atoms at rest and no spin. η is that tensor's asymmetry, from 0 to 1, and near 1 the sign of C_Q means little. Q is 2.85783 for ²H, −25.58 for ¹⁷O, 772 for ¹¹⁵In, 107 for ⁷¹Ga and 122 for ⁶⁷Zn, in mb (Pyykkö, Mol. Phys. 116, 1328, 2018), the last good to 8%. The cores are frozen, so their polarisation is left out. The atoms described are any H, any hydroxyl's O, the nearest metal to any H on metal and, where electrons are trapped, the nearby metal or pair of metals whose spheres gain most s electrons in r²SCAN. Beside an H, those must also match the metals that hold the electrons in our DFT code. If that leaves no O or no metal, the most changed one is added, which is that within 4 Å whose 1s level the defect moves most, up or down. In, Ga and Zn count as bonded to O within 2.65, 2.35 and 2.5 Å, and to H within 2.45, 2.2 and 2.25, and H to O within 1.3.", "film's_making": "The film is modelled by 8 cubic, periodic and stoichiometric cells of 180 atoms, with no surface and no hydrogen of their own. A learned potential cooled each from a melt, at 10 K/ps from 1,900 to 700 K, at no pressure. r²SCAN relaxed the cells to zero pressure, though a cube keeps a shear stress of about 1 GPa, and aged them: it put a vacancy (neutral, and +2) or a proton at each O, or a hydride beside each metal atom, relaxed, undid that and relaxed again, and kept any form that was over 0.04 eV lower with no O–O or metal–metal bond. A wider search can still find lower ones. A sputtered or ALD film isn't made so, and its structure may differ.", "known_errors": "Against PySCF's r²SCAN with all electrons in 11 small molecules, the gradients at In, Ga and Zn were on average 10 to 12% too small with the usual potentials, and 2 to 4% with semicore ones, which free the next s and p shells. With either they were about 4% too small at O, and 3% too large at H. In four cells of amorphous InGaZnO₄, semicore potentials raised In's by 10%, Ga's by 9% and Zn's by 4%. No value here is corrected for that. In five defects' cells with the usual potentials, a cutoff of 600 eV or four k-points moved an element's in r²SCAN by under 1% on average. No larger cell was tried, and no second code has repeated a film.", "lab_check": "Against seven measured couplings of Zn, Ga and O in crystalline oxides and hydroxides, r²SCAN's median miss was 20%, which misses our bar of 15%, LAK's 20% and HSE06's 18%. r²SCAN's were 20 to 26% too small at three Ga, 43% at the one Zn, and up to 17% too large at three O. With semicore potentials, which we tried afterwards, its median miss was 18%. We found none at In or H, or in a film.", "series": "Quadrupole couplings: added H atoms in amorphous In–Ga oxide (In:Ga = 1:5)", "cell": {"name": "cell 3, site 95", "atoms_with_no_defect": "In12 Ga60 O108", "side_Å": 13.06, "film's_density_g/cm³": 5.5}, "charge": "+1", "hydrogen_is": "a hydroxyl", "atoms_within_4_Å_of_the_defect_or_described_below,_by_their_numbers_in_this_cell,_xyz_in_Å": "H 180: 0.00 0.00 0.00; O 100: -0.51 0.70 0.43; O 104: 0.44 -1.53 -1.24; Ga 22: -0.94 2.05 -0.81; Ga 68: -0.33 1.07 2.27; O 173: 0.54 1.54 -2.08; Ga 67: -0.61 -2.60 -0.11; O 107: -0.04 -2.18 1.59; O 142: 2.55 -0.59 0.82; Ga 43: 2.28 -1.23 -0.92; O 94: -2.30 -1.95 -0.36; O 125: -1.87 1.43 -2.27; O 99: 0.80 0.12 3.32; In 9: 1.75 -1.61 2.54; O 159: 2.95 0.18 -1.85; O 105: 0.95 2.51 2.26; O 95: 0.06 3.59 -0.32; Ga 50: -0.10 -2.00 -3.00; O 127: -2.00 1.50 2.70; Ga 41: 2.29 2.01 -2.11; Ga 30: 1.54 3.31 0.75; Ga 71: -0.34 1.00 -3.58; O 174: 2.85 2.47 -0.32; O 86: -2.51 2.84 0.04", "about_this_form": ["The film doesn't go back once this defect is undone, so its changes include a lasting rearrangement."], "nuclei": [{"nucleus": "²H of atom 180", "is": "a hydroxyl's H", "neighbours_(and_how_many_O_each_metal_has)": "nearest O at 0.971 and 2.02 Å; its O has Ga at 1.88 Å (5 O), Ga at 1.88 Å (4 O)", "C_Q_MHz": {"r²SCAN": 0.275, "LAK": 0.275, "HSE06": 0.276}, "η": {"r²SCAN": 0.08, "LAK": 0.08, "HSE06": 0.07}}, {"nucleus": "¹⁷O of atom 100", "is": "a hydroxyl's O", "neighbours_(and_how_many_O_each_metal_has)": "Ga at 1.88 Å (5 O), Ga at 1.88 Å (4 O); H at 0.971 Å", "from_the_defect_Å": 0.97, "in_the_perfect_film": "Ga at 1.84 Å (4 O), Ga at 1.85 Å (5 O), In at 2.24 Å (5 O)", "moved_from_there_Å": 0.41, "in_the_perfect_film_in_r²SCAN": {"C_Q_MHz": 5.34, "η": 0.29}, "C_Q_MHz": {"r²SCAN": 7.26, "LAK": 7.0, "HSE06": 7.42}, "η": {"r²SCAN": 0.73, "LAK": 0.83, "HSE06": 0.71}}, {"nucleus": "⁷¹Ga of atom 67", "is": "the most changed metal within 4 Å", "neighbours": "O at 1.81, 1.83, 1.83 and 1.88 Å; nearest metal Ga at 2.99 Å", "from_the_defect_Å": 2.67, "in_the_perfect_film": "O at 1.83, 1.84, 1.84 and 1.86 Å; nearest metal Ga at 2.98 Å", "moved_from_there_Å": 0.06, "in_the_perfect_film_in_r²SCAN": {"C_Q_MHz": 8.2, "η": 0.54}, "C_Q_MHz": {"r²SCAN": 10.7, "LAK": 10.7, "HSE06": 11.0}, "η": {"r²SCAN": 0.86, "LAK": 0.85, "HSE06": 0.87}}], "other_atoms_within_4_Å": {"columns": "the atom (and its neighbours), its distance from the defect in Å, C_Q in MHz in the perfect film in r²SCAN, the same here in r²SCAN, LAK and HSE06, and η here in r²SCAN", "rows": ["O 104 (Ga3) 2.02 5.98 4.79 4.47 4.97 0.25", "Ga 22 (5 O) 2.40 12.1 -15.1 -15.3 -15.7 0.56", "Ga 68 (4 O) 2.53 -23.7 -27.4 -27.5 -28.7 0.72", "O 173 (Ga3) 2.64 5.50 5.17 4.81 5.40 0.31", "O 107 (InGa2) 2.70 4.81 5.00 4.59 5.24 0.40", "O 142 (In2Ga) 2.74 5.49 5.36 4.92 5.65 0.34", "Ga 43 (4 O) 2.75 -13.3 -16.0 -15.8 -16.6 0.38", "O 94 (InGa2) 3.04 5.55 4.46 4.01 4.69 0.12", "O 125 (Ga3) 3.27 4.84 4.86 4.50 5.06 0.47", "O 99 (InGa2) 3.42 4.86 4.96 4.62 5.10 0.41", "In 9 (6 O) 3.48 -186 -174 -174 -183 0.75", "O 159 (InGa2) 3.49 4.66 4.81 4.48 5.03 0.47", "O 105 (Ga3) 3.51 4.99 5.04 4.64 5.25 0.76", "O 95 (Ga3) 3.60 7.16 7.04 6.65 7.21 0.42", "Ga 50 (4 O) 3.60 24.9 21.9 21.9 22.4 0.47", "O 127 (Ga2, was InGa2) 3.68 5.66 -4.97 -4.52 -5.25 0.94", "Ga 41 (5 O) 3.71 -19.9 -20.9 -21.3 -21.8 0.40", "Ga 30 (4 O) 3.73 -15.4 -15.8 15.8 -16.4 0.99", "Ga 71 (5 O) 3.74 -23.5 -23.0 -23.2 -23.9 0.86", "O 174 (InGa3) 3.78 2.93 2.61 2.46 2.68 0.56", "O 86 (Ga3) 3.79 5.09 5.66 5.36 5.79 0.85"]}, "run_times": ["r²SCAN ground state, with core levels and field gradients, in VASP, 2 runs (180 to 181 atoms): 642 to 732 s each on 16 vCPUs (Intel Xeon).", "LAK ground state, with core levels and field gradients, in VASP (181 atoms): 1,098 s on 16 vCPUs (AMD EPYC).", "HSE06 ground state, with core levels and field gradients, in VASP (181 atoms): 3,326 s on 16 vCPUs (AMD EPYC)."]}